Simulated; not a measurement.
{"series": "A molecule breaks one of a surface atom's bonds (the proton's relay: a group of the surface; the surface: β-Si₃N₄(0001) with 6.0 OH and 6.0 NH per nm²; the site: 1; the bond: to *N (a back bond); the atom's end groups: (OH); the atom's bonds to the solid: 3)", "what_changes": "the etchant", "about": "These values are gathered from the members' own records, and the series may have further members that aren't given here. A pair of members is compared in the methods that have both. The methods disagree on it if two put it in opposite orders, each by more than any stated margin, and it's otherwise too close to tell if one is within that margin. Signs are counted likewise. A percentage is null where the mean size is within the margin. Agreement between methods doesn't show that they're right.", "quantities": [{"quantity": "the barrier from the lowest earlier minimum on the surface to the saddle, in eV", "methods_and_checks": ["Plane-wave PAW DFT on slabs in VASP 6.6.1, with no zero-point terms. A learned potential proposed the structures, r²SCAN+rVV10 converged them, and any other method is a single point on those. Where 17 saddles from the same search were set against experiments, mostly for small molecules on silicon and metals, r²SCAN+rVV10's energy from the gas was off by 0.38 eV on average (70% of their mean size), and too low in 16. Against seven measured activation energies of eliminations from silanes, halodisilanes and germanes in the gas, r²SCAN+rVV10 with zero-point terms was off by 0.18 eV on average (8%), and missed our mark on the changes between like reactions (0.28 eV off, or about 100% of their mean size). On those molecules ωB97M-V (7%) and CCSD(T) (5%) met our marks. The highest step of one atom's removal didn't predict the measured activation energies of eight whole etches of Si and SiO₂, and missed our mark. Three of those, all by halogens or their atoms, had a stage for which no path to a stable product was found, and the other five were off by 0.8 eV on average (about 80%). These checks, and any counts of repeated searches, are from calculations in our DFT code, another code. The quickest 26 of 28 steps that were searched afresh in both codes had the same sort of outcome, though in one a search found only a part of the path. Their r²SCAN+rVV10 barriers and other energies differed by a mean 0.018 eV (under 2%), and by at most 0.05 eV but for two reaction energies (0.13 and 0.28 eV), whose searches probably found different products. The other 2 weren't compared. RPBE has no dispersion term, so can put a state that dispersion binds, as it does a large adsorbed molecule, far too high. The methods' agreement is therefore also counted without it. A value “on a cluster” is a hybrid's on the slab, corrected to the named method on a cluster that is cut from it, and so isn't independent of that hybrid's."], "members": [{"member": "HF", "note": "Its own record lists a doubt.", "r²SCAN+rVV10": 1.39, "CCSD(T) on a cluster": 1.63, "HSE06-D3(BJ)": 1.53, "rev-vdW-DF2": 1.33, "RPBE": 1.49, "ωB97M-V on a cluster": 1.57}, {"member": "H₂O", "note": "Its own record lists a doubt. Its saddle is very loose, or another motion's.", "r²SCAN+rVV10": 1.98, "CCSD(T) on a cluster": 2.1, "HSE06-D3(BJ)": 2.08, "rev-vdW-DF2": 1.9, "RPBE": 2.11, "ωB97M-V on a cluster": 2.02}], "agreement": {"margin": 0.03, "all methods but CCSD(T) on a cluster and RPBE and ωB97M-V on a cluster": {"on_each_member's_sign": {"agree": 2, "disagree": 0}, "on_each_pair's_order": {"agree": 1, "disagree": 0}}, "all methods": {"on_each_member's_sign": {"agree": 2, "disagree": 0}, "on_each_pair's_order": {"agree": 1, "disagree": 0}}, "HSE06-D3(BJ) against r²SCAN+rVV10": {"on_each_member's_sign": {"agree": 2, "disagree": 0}, "on_each_pair's_order": {"agree": 1, "disagree": 0}, "mean_difference": 0.12, "mean_absolute_difference_as_percent_of_the_mean_size": 7.1, "mean_absolute_difference_in_changes_between_members_as_percent_of_their_mean_size": 6.8}, "rev-vdW-DF2 against r²SCAN+rVV10": {"on_each_member's_sign": {"agree": 2, "disagree": 0}, "on_each_pair's_order": {"agree": 1, "disagree": 0}, "mean_difference": -0.07, "mean_absolute_difference_as_percent_of_the_mean_size": 4.2, "mean_absolute_difference_in_changes_between_members_as_percent_of_their_mean_size": 3.4}, "CCSD(T) on a cluster against r²SCAN+rVV10": {"on_each_member's_sign": {"agree": 2, "disagree": 0}, "on_each_pair's_order": {"agree": 1, "disagree": 0}, "mean_difference": 0.18, "mean_absolute_difference_as_percent_of_the_mean_size": 10.7, "mean_absolute_difference_in_changes_between_members_as_percent_of_their_mean_size": 20.3}, "RPBE against r²SCAN+rVV10": {"on_each_member's_sign": {"agree": 2, "disagree": 0}, "on_each_pair's_order": {"agree": 1, "disagree": 0}, "mean_difference": 0.115, "mean_absolute_difference_as_percent_of_the_mean_size": 6.8, "mean_absolute_difference_in_changes_between_members_as_percent_of_their_mean_size": 5.1}, "ωB97M-V on a cluster against r²SCAN+rVV10": {"on_each_member's_sign": {"agree": 2, "disagree": 0}, "on_each_pair's_order": {"agree": 1, "disagree": 0}, "mean_difference": 0.11, "mean_absolute_difference_as_percent_of_the_mean_size": 6.5, "mean_absolute_difference_in_changes_between_members_as_percent_of_their_mean_size": 23.7}}}, {"quantity": "the largest rise on the whole way from the reactants to the products, any desorption included, in eV", "methods_and_checks": ["Plane-wave PAW DFT on slabs in VASP 6.6.1, with no zero-point terms. A learned potential proposed the structures, r²SCAN+rVV10 converged them, and any other method is a single point on those. Where 17 saddles from the same search were set against experiments, mostly for small molecules on silicon and metals, r²SCAN+rVV10's energy from the gas was off by 0.38 eV on average (70% of their mean size), and too low in 16. Against seven measured activation energies of eliminations from silanes, halodisilanes and germanes in the gas, r²SCAN+rVV10 with zero-point terms was off by 0.18 eV on average (8%), and missed our mark on the changes between like reactions (0.28 eV off, or about 100% of their mean size). On those molecules ωB97M-V (7%) and CCSD(T) (5%) met our marks. The highest step of one atom's removal didn't predict the measured activation energies of eight whole etches of Si and SiO₂, and missed our mark. Three of those, all by halogens or their atoms, had a stage for which no path to a stable product was found, and the other five were off by 0.8 eV on average (about 80%). These checks, and any counts of repeated searches, are from calculations in our DFT code, another code. The quickest 26 of 28 steps that were searched afresh in both codes had the same sort of outcome, though in one a search found only a part of the path. Their r²SCAN+rVV10 barriers and other energies differed by a mean 0.018 eV (under 2%), and by at most 0.05 eV but for two reaction energies (0.13 and 0.28 eV), whose searches probably found different products. The other 2 weren't compared. RPBE has no dispersion term, so can put a state that dispersion binds, as it does a large adsorbed molecule, far too high. The methods' agreement is therefore also counted without it. A value “on a cluster” is a hybrid's on the slab, corrected to the named method on a cluster that is cut from it, and so isn't independent of that hybrid's."], "members": [{"member": "HF", "note": "Its own record lists a doubt.", "r²SCAN+rVV10": 1.39, "CCSD(T) on a cluster": 1.63, "HSE06-D3(BJ)": 1.53, "rev-vdW-DF2": 1.33, "RPBE": 1.49, "ωB97M-V on a cluster": 1.57}, {"member": "H₂O", "note": "Its own record lists a doubt. Its saddle is very loose, or another motion's.", "r²SCAN+rVV10": 1.98, "CCSD(T) on a cluster": 2.1, "HSE06-D3(BJ)": 2.08, "rev-vdW-DF2": 1.9, "RPBE": 2.11, "ωB97M-V on a cluster": 2.02}], "agreement": {"margin": 0.03, "all methods but CCSD(T) on a cluster and RPBE and ωB97M-V on a cluster": {"on_each_member's_sign": {"agree": 2, "disagree": 0}, "on_each_pair's_order": {"agree": 1, "disagree": 0}}, "all methods": {"on_each_member's_sign": {"agree": 2, "disagree": 0}, "on_each_pair's_order": {"agree": 1, "disagree": 0}}, "HSE06-D3(BJ) against r²SCAN+rVV10": {"on_each_member's_sign": {"agree": 2, "disagree": 0}, "on_each_pair's_order": {"agree": 1, "disagree": 0}, "mean_difference": 0.12, "mean_absolute_difference_as_percent_of_the_mean_size": 7.1, "mean_absolute_difference_in_changes_between_members_as_percent_of_their_mean_size": 6.8}, "rev-vdW-DF2 against r²SCAN+rVV10": {"on_each_member's_sign": {"agree": 2, "disagree": 0}, "on_each_pair's_order": {"agree": 1, "disagree": 0}, "mean_difference": -0.07, "mean_absolute_difference_as_percent_of_the_mean_size": 4.2, "mean_absolute_difference_in_changes_between_members_as_percent_of_their_mean_size": 3.4}, "CCSD(T) on a cluster against r²SCAN+rVV10": {"on_each_member's_sign": {"agree": 2, "disagree": 0}, "on_each_pair's_order": {"agree": 1, "disagree": 0}, "mean_difference": 0.18, "mean_absolute_difference_as_percent_of_the_mean_size": 10.7, "mean_absolute_difference_in_changes_between_members_as_percent_of_their_mean_size": 20.3}, "RPBE against r²SCAN+rVV10": {"on_each_member's_sign": {"agree": 2, "disagree": 0}, "on_each_pair's_order": {"agree": 1, "disagree": 0}, "mean_difference": 0.115, "mean_absolute_difference_as_percent_of_the_mean_size": 6.8, "mean_absolute_difference_in_changes_between_members_as_percent_of_their_mean_size": 5.1}, "ωB97M-V on a cluster against r²SCAN+rVV10": {"on_each_member's_sign": {"agree": 2, "disagree": 0}, "on_each_pair's_order": {"agree": 1, "disagree": 0}, "mean_difference": 0.11, "mean_absolute_difference_as_percent_of_the_mean_size": 6.5, "mean_absolute_difference_in_changes_between_members_as_percent_of_their_mean_size": 23.7}}}, {"quantity": "the saddle's energy from the gas, in eV", "methods_and_checks": ["Plane-wave PAW DFT on slabs in VASP 6.6.1, with no zero-point terms. A learned potential proposed the structures, r²SCAN+rVV10 converged them, and any other method is a single point on those. Where 17 saddles from the same search were set against experiments, mostly for small molecules on silicon and metals, r²SCAN+rVV10's energy from the gas was off by 0.38 eV on average (70% of their mean size), and too low in 16. Against seven measured activation energies of eliminations from silanes, halodisilanes and germanes in the gas, r²SCAN+rVV10 with zero-point terms was off by 0.18 eV on average (8%), and missed our mark on the changes between like reactions (0.28 eV off, or about 100% of their mean size). On those molecules ωB97M-V (7%) and CCSD(T) (5%) met our marks. The highest step of one atom's removal didn't predict the measured activation energies of eight whole etches of Si and SiO₂, and missed our mark. Three of those, all by halogens or their atoms, had a stage for which no path to a stable product was found, and the other five were off by 0.8 eV on average (about 80%). These checks, and any counts of repeated searches, are from calculations in our DFT code, another code. The quickest 26 of 28 steps that were searched afresh in both codes had the same sort of outcome, though in one a search found only a part of the path. Their r²SCAN+rVV10 barriers and other energies differed by a mean 0.018 eV (under 2%), and by at most 0.05 eV but for two reaction energies (0.13 and 0.28 eV), whose searches probably found different products. The other 2 weren't compared. RPBE has no dispersion term, so can put a state that dispersion binds, as it does a large adsorbed molecule, far too high. The methods' agreement is therefore also counted without it. A value “on a cluster” is a hybrid's on the slab, corrected to the named method on a cluster that is cut from it, and so isn't independent of that hybrid's."], "members": [{"member": "HF", "note": "Its own record lists a doubt.", "r²SCAN+rVV10": 0.8, "CCSD(T) on a cluster": 1.17, "HSE06-D3(BJ)": 1.01, "rev-vdW-DF2": 0.79, "RPBE": 1.22, "ωB97M-V on a cluster": 1.07}, {"member": "H₂O", "note": "Its own record lists a doubt. Its saddle is very loose, or another motion's.", "r²SCAN+rVV10": 1.35, "CCSD(T) on a cluster": 1.54, "HSE06-D3(BJ)": 1.5, "rev-vdW-DF2": 1.32, "RPBE": 1.88, "ωB97M-V on a cluster": 1.46}], "agreement": {"margin": 0.03, "all methods but CCSD(T) on a cluster and RPBE and ωB97M-V on a cluster": {"on_each_member's_sign": {"agree": 2, "disagree": 0}, "on_each_pair's_order": {"agree": 1, "disagree": 0}}, "all methods": {"on_each_member's_sign": {"agree": 2, "disagree": 0}, "on_each_pair's_order": {"agree": 1, "disagree": 0}}, "HSE06-D3(BJ) against r²SCAN+rVV10": {"on_each_member's_sign": {"agree": 2, "disagree": 0}, "on_each_pair's_order": {"agree": 1, "disagree": 0}, "mean_difference": 0.18, "mean_absolute_difference_as_percent_of_the_mean_size": 16.7, "mean_absolute_difference_in_changes_between_members_as_percent_of_their_mean_size": 10.9}, "rev-vdW-DF2 against r²SCAN+rVV10": {"on_each_member's_sign": {"agree": 2, "disagree": 0}, "on_each_pair's_order": {"agree": 1, "disagree": 0}, "mean_difference": -0.02, "mean_absolute_difference_as_percent_of_the_mean_size": 1.9, "mean_absolute_difference_in_changes_between_members_as_percent_of_their_mean_size": 3.6}, "CCSD(T) on a cluster against r²SCAN+rVV10": {"on_each_member's_sign": {"agree": 2, "disagree": 0}, "on_each_pair's_order": {"agree": 1, "disagree": 0}, "mean_difference": 0.28, "mean_absolute_difference_as_percent_of_the_mean_size": 26.0, "mean_absolute_difference_in_changes_between_members_as_percent_of_their_mean_size": 32.7}, "RPBE against r²SCAN+rVV10": {"on_each_member's_sign": {"agree": 2, "disagree": 0}, "on_each_pair's_order": {"agree": 1, "disagree": 0}, "mean_difference": 0.475, "mean_absolute_difference_as_percent_of_the_mean_size": 44.2, "mean_absolute_difference_in_changes_between_members_as_percent_of_their_mean_size": 20.0}, "ωB97M-V on a cluster against r²SCAN+rVV10": {"on_each_member's_sign": {"agree": 2, "disagree": 0}, "on_each_pair's_order": {"agree": 1, "disagree": 0}, "mean_difference": 0.19, "mean_absolute_difference_as_percent_of_the_mean_size": 17.7, "mean_absolute_difference_in_changes_between_members_as_percent_of_their_mean_size": 29.1}}}, {"quantity": "the adsorption energy, in eV", "methods_and_checks": ["Plane-wave PAW DFT on slabs in VASP 6.6.1, with no zero-point terms. A learned potential proposed the structures, r²SCAN+rVV10 converged them, and any other method is a single point on those. Where 17 saddles from the same search were set against experiments, mostly for small molecules on silicon and metals, r²SCAN+rVV10's energy from the gas was off by 0.38 eV on average (70% of their mean size), and too low in 16. Against seven measured activation energies of eliminations from silanes, halodisilanes and germanes in the gas, r²SCAN+rVV10 with zero-point terms was off by 0.18 eV on average (8%), and missed our mark on the changes between like reactions (0.28 eV off, or about 100% of their mean size). On those molecules ωB97M-V (7%) and CCSD(T) (5%) met our marks. The highest step of one atom's removal didn't predict the measured activation energies of eight whole etches of Si and SiO₂, and missed our mark. Three of those, all by halogens or their atoms, had a stage for which no path to a stable product was found, and the other five were off by 0.8 eV on average (about 80%). These checks, and any counts of repeated searches, are from calculations in our DFT code, another code. The quickest 26 of 28 steps that were searched afresh in both codes had the same sort of outcome, though in one a search found only a part of the path. Their r²SCAN+rVV10 barriers and other energies differed by a mean 0.018 eV (under 2%), and by at most 0.05 eV but for two reaction energies (0.13 and 0.28 eV), whose searches probably found different products. The other 2 weren't compared. RPBE has no dispersion term, so can put a state that dispersion binds, as it does a large adsorbed molecule, far too high. The methods' agreement is therefore also counted without it. A value “on a cluster” is a hybrid's on the slab, corrected to the named method on a cluster that is cut from it, and so isn't independent of that hybrid's."], "members": [{"member": "HF", "note": "Its own record lists a doubt.", "r²SCAN+rVV10": -0.59, "CCSD(T) on a cluster": -0.46, "HSE06-D3(BJ)": -0.52, "rev-vdW-DF2": -0.54, "RPBE": -0.27, "ωB97M-V on a cluster": -0.5}, {"member": "H₂O", "note": "Its own record lists a doubt.", "r²SCAN+rVV10": -0.64, "CCSD(T) on a cluster": -0.56, "HSE06-D3(BJ)": -0.58, "rev-vdW-DF2": -0.58, "RPBE": -0.23, "ωB97M-V on a cluster": -0.56}], "agreement": {"margin": 0.03, "all methods but CCSD(T) on a cluster and RPBE and ωB97M-V on a cluster": {"on_each_member's_sign": {"agree": 2, "disagree": 0}, "on_each_pair's_order": {"agree": 1, "disagree": 0}}, "all methods": {"on_each_member's_sign": {"agree": 2, "disagree": 0}, "on_each_pair's_order": {"agree": 0, "disagree": 1}}, "HSE06-D3(BJ) against r²SCAN+rVV10": {"on_each_member's_sign": {"agree": 2, "disagree": 0}, "on_each_pair's_order": {"agree": 1, "disagree": 0}, "mean_difference": 0.065, "mean_absolute_difference_as_percent_of_the_mean_size": 10.6, "mean_absolute_difference_in_changes_between_members_as_percent_of_their_mean_size": 20.0}, "rev-vdW-DF2 against r²SCAN+rVV10": {"on_each_member's_sign": {"agree": 2, "disagree": 0}, "on_each_pair's_order": {"agree": 1, "disagree": 0}, "mean_difference": 0.055, "mean_absolute_difference_as_percent_of_the_mean_size": 8.9, "mean_absolute_difference_in_changes_between_members_as_percent_of_their_mean_size": 20.0}, "CCSD(T) on a cluster against r²SCAN+rVV10": {"on_each_member's_sign": {"agree": 2, "disagree": 0}, "on_each_pair's_order": {"agree": 1, "disagree": 0}, "mean_difference": 0.105, "mean_absolute_difference_as_percent_of_the_mean_size": 17.1, "mean_absolute_difference_in_changes_between_members_as_percent_of_their_mean_size": 100.0}, "RPBE against r²SCAN+rVV10": {"on_each_member's_sign": {"agree": 2, "disagree": 0}, "on_each_pair's_order": {"agree": 0, "disagree": 1}, "mean_difference": 0.365, "mean_absolute_difference_as_percent_of_the_mean_size": 59.3, "mean_absolute_difference_in_changes_between_members_as_percent_of_their_mean_size": 180.0}, "ωB97M-V on a cluster against r²SCAN+rVV10": {"on_each_member's_sign": {"agree": 2, "disagree": 0}, "on_each_pair's_order": {"agree": 1, "disagree": 0}, "mean_difference": 0.085, "mean_absolute_difference_as_percent_of_the_mean_size": 13.8, "mean_absolute_difference_in_changes_between_members_as_percent_of_their_mean_size": 20.0}}}, {"quantity": "the reaction energy, in eV", "methods_and_checks": ["Plane-wave PAW DFT on slabs in VASP 6.6.1, with no zero-point terms. A learned potential proposed the structures, r²SCAN+rVV10 converged them, and any other method is a single point on those. Where 17 saddles from the same search were set against experiments, mostly for small molecules on silicon and metals, r²SCAN+rVV10's energy from the gas was off by 0.38 eV on average (70% of their mean size), and too low in 16. Against seven measured activation energies of eliminations from silanes, halodisilanes and germanes in the gas, r²SCAN+rVV10 with zero-point terms was off by 0.18 eV on average (8%), and missed our mark on the changes between like reactions (0.28 eV off, or about 100% of their mean size). On those molecules ωB97M-V (7%) and CCSD(T) (5%) met our marks. The highest step of one atom's removal didn't predict the measured activation energies of eight whole etches of Si and SiO₂, and missed our mark. Three of those, all by halogens or their atoms, had a stage for which no path to a stable product was found, and the other five were off by 0.8 eV on average (about 80%). These checks, and any counts of repeated searches, are from calculations in our DFT code, another code. The quickest 26 of 28 steps that were searched afresh in both codes had the same sort of outcome, though in one a search found only a part of the path. Their r²SCAN+rVV10 barriers and other energies differed by a mean 0.018 eV (under 2%), and by at most 0.05 eV but for two reaction energies (0.13 and 0.28 eV), whose searches probably found different products. The other 2 weren't compared. RPBE has no dispersion term, so can put a state that dispersion binds, as it does a large adsorbed molecule, far too high. The methods' agreement is therefore also counted without it. A value “on a cluster” is a hybrid's on the slab, corrected to the named method on a cluster that is cut from it, and so isn't independent of that hybrid's."], "members": [{"member": "HF", "note": "Its own record lists a doubt. It's to the lowest product found, which is at another bond or site than the path. The path's own is +0.05 eV in r²SCAN+rVV10.", "r²SCAN+rVV10": -0.35, "HSE06-D3(BJ)": -0.16, "rev-vdW-DF2": -0.2, "RPBE": 0.01}, {"member": "H₂O", "note": "Its own record lists a doubt. It's to the lowest product found, which is at another bond or site than the path. The path's own is +0.65 eV in r²SCAN+rVV10.", "r²SCAN+rVV10": -0.04, "HSE06-D3(BJ)": 0.11, "rev-vdW-DF2": 0.07, "RPBE": 0.43}], "agreement": {"margin": 0.03, "all methods but RPBE": {"on_each_member's_sign": {"agree": 1, "disagree": 1}, "on_each_pair's_order": {"agree": 1, "disagree": 0}}, "all methods": {"on_each_member's_sign": {"agree": 0, "disagree": 1, "too_close_to_tell": 1}, "on_each_pair's_order": {"agree": 1, "disagree": 0}}, "HSE06-D3(BJ) against r²SCAN+rVV10": {"on_each_member's_sign": {"agree": 1, "disagree": 1}, "on_each_pair's_order": {"agree": 1, "disagree": 0}, "mean_difference": 0.17, "mean_absolute_difference_as_percent_of_the_mean_size": 87.2, "mean_absolute_difference_in_changes_between_members_as_percent_of_their_mean_size": 12.9}, "rev-vdW-DF2 against r²SCAN+rVV10": {"on_each_member's_sign": {"agree": 1, "disagree": 1}, "on_each_pair's_order": {"agree": 1, "disagree": 0}, "mean_difference": 0.13, "mean_absolute_difference_as_percent_of_the_mean_size": 66.7, "mean_absolute_difference_in_changes_between_members_as_percent_of_their_mean_size": 12.9}, "RPBE against r²SCAN+rVV10": {"on_each_member's_sign": {"agree": 0, "disagree": 1, "too_close_to_tell": 1}, "on_each_pair's_order": {"agree": 1, "disagree": 0}, "mean_difference": 0.415, "mean_absolute_difference_as_percent_of_the_mean_size": 212.8, "mean_absolute_difference_in_changes_between_members_as_percent_of_their_mean_size": 35.5}}}]}